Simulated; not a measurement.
{"formula": "LaAsO4", "space_group": "I4_1/a", "property": "relaxed structure and formation energy", "method": {"name": "r²SCAN", "program": "dft", "known_error": "On oxides and halides in our tests, it missed measured formation enthalpies by 0.07 eV per atom and volumes by 1% on average. Its competing phases and elements may have used any of our builds. Put on one zero, their energies agreed within 0.13 meV per atom in nine of ten, but about one magnetic run in fifty ended in another state."}, "notes": ["A learned potential took the relaxation's first steps, and DFT finished it. No distortion of lower symmetry was looked for, except any that an order of spins or orbitals brings, so the crystal may be unstable against one.", "The hull is built from a list of measured and predicted phases of these elements, in the same method. Most of those were relaxed by a learned potential and then loosely by DFT, which in a few left the potential's cell as it was.", "The formation energy is relative to double hcp La, black As (not its usual form) and O₂ molecules.", "A real form can lie above another if it is made at high pressure or temperature. DFT can also misrank two forms, as r²SCAN puts rutile above anatase, and hcp Co above bcc.", "The gap in r²SCAN is typically 20 to 30% too narrow, by our tests."], "structure": {"origin_choice": 2, "cell": {"a": 5.189, "c": 11.881}, "sites": [["La", "4a", 0, 0.25, 0.125], ["As", "4b", 0, 0.25, 0.625], ["O", "16f", 0.129, 0.0061, 0.7014]], "relaxed_in": "r²SCAN", "before_relaxation": {"source": "a calculated one from the Materials Project", "space_group": "I4_1/a", "origin_choice": 2, "cell": {"a": 5.195, "c": 11.843}, "sites": [["La", "4a", 0, 0.25, 0.125], ["As", "4b", 0, 0.25, 0.625], ["O", "16f", 0.1308, 0.0057, 0.7019]]}}, "values": {"formation_energy_eV_per_atom": -2.6, "energy_above_hull_meV_per_atom": 8, "cohesive_energy_eV_per_atom": 5.63, "band_gap_eV": 4.95, "gap_is_direct": true, "least_direct_gap_eV": 4.95, "density_g_per_cm3": 5.77, "volume_Å3_per_atom": 13.33, "magnetic_order": "none", "dimensions_of_bonding": 3, "is_polar": false, "nearest_neighbours_Å": {"As–O": 1.7, "La–O": 2.51}, "neighbours": {"La": "8 O (4 at 2.51 and 4 at 2.54 Å) [LaO₈ triangular dodecahedron]", "As": "4 O at 1.70 Å [AsO₄ tetrahedron, angles 107 to 115°]", "O": "1 As at 1.70 Å and 2 La at 2.51 and 2.54 Å"}, "shortest_distances_of_other_pairs_Å": {"La–La": 3.94}, "lowest_mixture_of_other_formulas": [{"formula": "LaAs3O9", "space_group": "C222_1", "share_of_atoms": 0.542, "formation_energy_eV_per_atom": -1.824, "structure_is_by_analogy": true}, {"formula": "La3O3(AsO4)", "space_group": "C2/m", "share_of_atoms": 0.458, "formation_energy_eV_per_atom": -3.129, "structure_is_by_analogy": true}], "energy_above_that_mixture_meV_per_atom": -178}, "measured": ["Measured on LaAsO4 (P21/c): formation enthalpy -1556.9 kJ/mol (298 K).", "Measured on LaAsO4 (P21/c): formation enthalpy -1556.9 kJ/mol, or -2.6894 eV/atom (298 K)."], "notes_on_the_results": {"notes": ["Through its 8 O, La shares edges with 4 La, and corners with 8 As. Through its 4 O, As shares corners with 8 La.", "The crystal lies 8 meV per atom above another structure of this formula, one from the Materials Project in space group P2_1/c. That structure has a formation energy of −2.608 eV per atom and 13.9 Å³ per atom, and is listed with 24 atoms in its primitive cell. On its own mesh of k-points, that structure's gap is 5.2 eV in r²SCAN. The Materials Project or the COD lists a sample in that space group.", "The relaxed crystal is itself among the listed phases, one from the Materials Project, and the Materials Project or the COD lists a sample in its space group.", "No moments survive from a start with parallel spins.", "The band gap is direct, at Γ."]}, "run_times": {"relaxation_and_ground_state": ["r²SCAN single point, 2 runs (12 atoms): 9 s (245 k-points) and 11 s (75 k-points, spin-polarised) on 4 vCPUs (AMD EPYC).", "r²SCAN relaxation (12 atoms, 75 k-points, 5 steps): 11 s on 4 vCPUs (AMD EPYC).", "r²SCAN single point with band energies, 2 runs (12 atoms, 75 k-points): 7 s (bands at 3 k-points) and 10 s (bands at 80 k-points) on 4 vCPUs (AMD EPYC).", "Together these used 3.2 vCPU-minutes."]}}